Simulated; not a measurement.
{"formula": "B2F4", "space_group": "P2_1/c", "property": "relaxed structure and formation energy", "method": {"name": "r²SCAN+rVV10", "program": "dft", "known_error": "On crystals of molecules or chains in our tests, it missed measured formation enthalpies by 0.07 eV per atom and volumes by 3% on average; but in 131 F-rich crystals, r²SCAN+rVV10, mostly without a U, made every volume smaller than the measured one, by 6% on average. Its competing phases and elements may have used any of our builds. Put on one zero, their energies agreed within 0.13 meV per atom in nine of ten, but about one magnetic run in fifty ended in another state."}, "notes": ["A learned potential took the relaxation's first steps, and DFT finished it. No distortion of lower symmetry was looked for, except any that an order of spins or orbitals brings, so the crystal may be unstable against one.", "The hull is built from a list of measured and predicted phases of these elements, in the same method. Most of those were relaxed by a learned potential and then loosely by DFT, which in a few left the potential's cell as it was.", "The cohesive energy is relative to free atoms, and not to free molecules.", "A label such as F1 counts that element's sites, in the structure's order.", "The formation energy is relative to α-rhombohedral B and F₂ molecules.", "In a crystal of molecules, the gap in r²SCAN+rVV10 was typically 35 to 45% narrower than by G₀W₀ in our tests."], "caution": "Some of these results are doubtful; see the notes after them.", "structure": {"cell": {"a": 4.538, "b": 5.493, "c": 6.409, "beta": 116.88}, "sites": [["B", "4e", 0.147, 0.0321, 0.1399], ["F", "4e", 0.1056, -0.0302, 0.3246], ["F", "4e", 0.425, 0.1448, 0.1811]], "relaxed_in": "r²SCAN+rVV10", "before_relaxation": {"source": "a measured one from the Crystallography Open Database", "space_group": "P2_1/c", "cell": {"a": 4.826, "b": 6.53, "c": 6.475, "beta": 124.19}, "sites": [["B", "4e", 0.138, 0.063, 0.131], ["F", "4e", 0.0509, 0.2024, 0.229], ["F", "4e", 0.467, 0.0344, 0.2494]]}}, "values": {"formation_energy_eV_per_atom": -2.543, "energy_above_hull_meV_per_atom": 137, "cohesive_energy_eV_per_atom": 5.23, "band_gap_eV": 5.22, "gap_is_direct": false, "least_direct_gap_eV": 5.38, "density_g_per_cm3": 2.27, "volume_Å3_per_atom": 11.88, "magnetic_order": "none", "dimensions_of_bonding": 0, "is_polar": false, "nearest_neighbours_Å": {"B–F": 1.32}, "neighbours": {"B": "2 F at 1.32 Å (117° apart) and 1 B at 1.72 Å", "F1": "1 B at 1.32 Å", "F2": "1 B at 1.32 Å"}, "lowest_mixture_of_other_formulas": [{"formula": "BF3", "space_group": "P2_1/c", "share_of_atoms": 0.889, "formation_energy_eV_per_atom": -3.015, "structure_is_from": "the Materials Project"}, {"formula": "B", "share_of_atoms": 0.111}], "energy_above_that_mixture_meV_per_atom": 137}, "measured": ["The calculation began from the structure of COD 1510681 (Trefonas and Lipscomb, The Journal of Chemical Physics, 1958, doi:10.1063/1.1744079).", "Measured on B2F4 (monoclinic, P21/c): density 1.92 g/cm³ (calculated from unit cell).", "Measured on B2F4 (monoclinic, P21/c): density 1.92 g/cm³ (calculated from crystal structure)."], "notes_on_the_results": {"notes": ["The crystal's relaxation moved far from the starting structure.", "Its volume ends 16% smaller and its cell's b ends 16% shorter than in the measured structure from which it began. The calculation leaves out thermal and zero-point expansion.", "The strongest bonds, judged by their lengths, form separate B₂F₄ groups, and the shortest contact between those is B–F at 2.72 Å.", "Another structure of this formula, a measured one (COD 1510681) in space group P2_1/c too, lies 4 meV per atom above the crystal, which counts as a tie, and its volume is about 5% larger.", "No moments survive from a start with parallel spins.", "The band gap is indirect, from a point near k = (0.28, 0, 0.29) to Γ. The least direct gap lies at Γ. Here k is in the reciprocal axes of the conventional cell."]}, "run_times": {"relaxation_and_ground_state": ["r²SCAN+rVV10 single point (12 atoms, 60 k-points, spin-polarised): 10 s on 4 vCPUs (Intel Xeon 6975P-C).", "r²SCAN+rVV10 relaxation, 3 runs (12 atoms): from 8 s (60 k-points, 2 steps) to 16 s (60 k-points, 20 steps) on 4 vCPUs, summing to 32 s.", "r²SCAN+rVV10 single point with band energies (12 atoms, 60 k-points, bands at 145 k-points): 4 s on 16 vCPUs (AMD EPYC).", "r²SCAN+rVV10 single point with band energies (12 atoms, 60 k-points, bands at 30 k-points): 6 s on 4 vCPUs (AMD EPYC).", "Together these used 4.3 vCPU-minutes."]}}